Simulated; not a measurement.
{"material": "amorphous Si₉₁Ti₉ oxide", "family": "silicate glasses and oxynitrides", "design": {"base": "Si", "second": "Ti", "second_percent": 9, "third": null, "third_percent": 0, "fourth": null, "fourth_percent": 0, "nitrogen": 0}, "nominal_atomic_percent": {"O": 66.67, "Si": 30.33, "Ti": 3.0}, "method": "One cell of this glass, which learned potentials quenched from the melt and DFT then relaxed. One cell's values scatter about the glass's. Springs kept the hot anions from pairing. So fast a quench leaves more disorder than a real glass has, and the composition may really crystallise or unmix. VASP then calculated the cells in r²SCAN+rVV10 at one k-point, without spin. A cell counts as relaxed if no force is over 0.15 eV/Å. A learned potential proposes how the ions follow a strain or a field, and directions in which it slides are pinned. That can leave one cell's modulus a fifth too high. The moduli are Voigt's averages, an upper bound. Neighbours are counted within 1.32 times the cation's usual distance to its three nearest anions, and their means are over the cations. The mean bond length averages each kind of bond's median. The formation energy is from the elements' crystals and molecules, whose runs had their own cutoff and k-meshes, with no correction. The electrons' responses are plain r²SCAN's. The spectrum is of independent electrons on a finer mesh, with the empty bands raised by HSE06's shift. Tauc's line is fitted where α is 30,000 to 100,000 per cm, and no gap is given where it ends well below the cells' lowest transitions. The index is at 633 nm, from ε∞ in a finite field, with that spectrum's dispersion.", "check_against_measurements": {"summary": "Against measurements on dense films and bulk glasses of oxides and oxynitrides, this method's mean error, and its root-mean-square error in a change, were: density 1% low and 5% (45 cases); Young's modulus 18% low and 21% (29 cases); index 1% high and 3% (34 cases); dielectric constant κ 3% low and 37% (76 cases); Tauc gap 13% low and 23% (31 cases, and 1 with no value). Over amorphous materials of all sorts, they were 1% high and 2% for 50 bond lengths, and 1% high and 13% for 53 coordination numbers. No formation energy or thermal conductivity was compared.", "properties": {"density": {"bar": "met", "least_change_taken_as_resolved": "12%"}, "Young's modulus": {"bar": "missed, with an error in a change of 21% (23% among films), against a bar of 11% and 64% for predicting no change", "least_change_taken_as_resolved": "26%"}, "refractive index": {"bar": "missed, with an error in a change of 4.1% among films, against a bar of 3.5% and 19% for predicting no change", "least_change_taken_as_resolved": "7%"}, "dielectric constant κ": {"bar": "missed, with an error in a change of 37% (45% among films), against a bar of 15% and 90% for predicting no change", "least_change_taken_as_resolved": "57%"}, "Tauc gap": {"bar": "missed, with an error in a change of 23%, against a bar of 9% and 39% for predicting no change", "least_change_taken_as_resolved": "26%"}, "mean bond length": {"bar": "missed, with an error in a change of 2.7% among films, against a bar of 2% and 22% for predicting no change", "least_change_taken_as_resolved": "4%"}, "mean coordination number": {"bar": "missed, with an error in a change of 13% (15% among films), against a bar of 10% and 69% for predicting no change", "least_change_taken_as_resolved": "17%"}}}, "atoms_in_the_cell": {"O": 66, "Si": 30, "Ti": 3}, "density_g_per_cm3": 2.39, "youngs_modulus_gpa": 62.163, "mean_coordination": 4.0, "mean_bond_length_angstrom": 1.637, "formation_energy_ev_per_atom": -2.984, "bulk_modulus_gpa": 38.528, "shear_modulus_gpa": 25.247, "failures": [], "structure_from_the_learned_potential": {"cubic_cell_side_angstrom": 11.253, "positions_angstrom": {"O": [[2.224, 1.811, 0.281], [2.579, 10.88, 5.572], [0.121, 10.559, 4.663], [9.353, 0.791, 5.338], [8.57, 8.33, 5.178], [2.047, 9.835, 3.073], [5.563, 4.094, 1.063], [8.236, 5.152, 5.435], [7.012, 9.55, 6.771], [1.539, 8.54, 5.422], [9.978, 0.79, 7.904], [9.905, 6.967, 9.774], [0.335, 3.624, 0.972], [4.203, 6.686, 0.564], [7.38, 0.851, 7.101], [4.626, 0.123, 4.19], [4.94, 2.337, 2.907], [4.194, 7.25, 6.878], [0.492, 6.626, 4.026], [4.237, 4.97, 2.826], [7.765, 6.575, 3.343], [10.505, 1.178, 2.962], [4.818, 1.925, 10.913], [0.56, 1.874, 5.005], [9.382, 3.587, 10.288], [0.501, 4.821, 9.395], [1.203, 6.161, 6.572], [2.165, 9.411, 0.267], [4.924, 11.135, 6.86], [11.056, 3.926, 3.549], [3.376, 8.568, 9.018], [2.314, 3.531, 7.511], [10.481, 5.844, 1.863], [6.907, 4.661, 7.565], [5.432, 6.547, 8.965], [9.085, 10.469, 9.778], [6.519, 0.31, 2.479], [9.583, 5.047, 7.739], [4.031, 0.292, 1.506], [9.795, 1.355, 0.436], [8.975, 10.656, 1.971], [7.558, 8.407, 9.999], [6.47, 10.671, 9.074], [6.647, 4.2, 3.628], [2.121, 3.894, 4.938], [2.839, 4.289, 0.76], [8.793, 2.91, 6.707], [2.926, 6.007, 8.859], [5.807, 4.003, 9.775], [9.784, 8.142, 2.938], [7.749, 5.805, 9.721], [7.267, 9.061, 2.859], [4.253, 4.64, 6.14], [7.343, 2.388, 0.124], [1.932, 2.608, 2.733], [3.08, 6.566, 4.703], [0.472, 10.22, 9.058], [0.765, 7.98, 1.763], [9.106, 3.599, 1.671], [8.231, 7.426, 7.673], [9.664, 9.543, 7.365], [3.773, 2.004, 5.873], [7.012, 10.281, 0.34], [5.81, 6.344, 5.009], [0.221, 10.642, 1.302], [3.281, 11.245, 10.064]], "Si": [[10.215, 0.332, 1.615], [7.089, 5.569, 4.391], [3.592, 0.96, 0.068], [1.315, 9.487, 1.644], [4.341, 6.199, 5.654], [3.966, 5.348, 1.233], [3.138, 3.462, 6.122], [10.537, 4.25, 2.052], [1.841, 3.089, 1.179], [4.0, 7.161, 8.49], [8.93, 2.723, 0.302], [1.085, 3.071, 4.044], [3.985, 0.416, 5.646], [10.73, 0.769, 4.514], [8.895, 1.323, 6.803], [1.62, 9.946, 4.658], [4.994, 0.726, 2.75], [6.404, 10.871, 7.458], [8.321, 8.07, 3.597], [7.548, 10.012, 10.102], [8.404, 8.729, 6.723], [5.919, 3.062, 11.054], [8.396, 7.26, 9.288], [7.414, 10.361, 1.901], [5.393, 3.843, 2.72], [11.011, 7.134, 2.677], [8.365, 4.442, 6.87], [10.2, 10.549, 8.562], [1.572, 6.941, 5.19], [6.398, 5.263, 8.977]], "Ti": [[1.629, 5.135, 8.038], [10.003, 5.103, 9.481], [2.229, 9.797, 9.781]]}}, "structure_relaxed_by_dft": {"cubic_cell_side_angstrom": 11.236, "positions_angstrom": {"O": [[2.2, 1.794, 0.275], [2.551, 10.865, 5.591], [0.096, 10.544, 4.665], [9.318, 0.819, 5.3], [8.518, 8.283, 5.176], [2.027, 9.834, 3.074], [5.569, 4.081, 1.045], [8.257, 5.13, 5.418], [7.012, 9.545, 6.783], [1.52, 8.519, 5.406], [10.001, 0.765, 7.859], [9.882, 6.982, 9.794], [0.332, 3.619, 0.968], [4.24, 6.642, 0.449], [7.387, 0.861, 7.112], [4.569, 0.134, 4.176], [4.889, 2.344, 2.872], [4.187, 7.261, 6.872], [0.506, 6.589, 4.004], [4.251, 5.004, 2.786], [7.744, 6.546, 3.319], [10.536, 1.194, 2.94], [4.792, 1.922, 10.892], [0.563, 1.874, 5.005], [9.374, 3.584, 10.26], [0.52, 4.86, 9.447], [1.211, 6.15, 6.567], [2.189, 9.4, 0.279], [4.921, 11.132, 6.843], [11.027, 3.918, 3.543], [3.381, 8.558, 9.016], [2.282, 3.524, 7.514], [10.442, 5.833, 1.85], [6.949, 4.656, 7.564], [5.448, 6.542, 8.93], [9.065, 10.447, 9.732], [6.488, 0.318, 2.5], [9.62, 5.081, 7.738], [4.009, 0.274, 1.487], [9.769, 1.333, 0.421], [8.956, 10.674, 2.047], [7.524, 8.402, 10.023], [6.439, 10.668, 9.075], [6.628, 4.172, 3.634], [2.114, 3.908, 4.934], [2.848, 4.268, 0.752], [8.837, 2.916, 6.736], [2.94, 5.983, 8.84], [5.784, 3.99, 9.736], [9.77, 8.125, 2.955], [7.737, 5.794, 9.741], [7.245, 9.04, 2.85], [4.242, 4.642, 6.158], [7.328, 2.368, 0.087], [1.932, 2.608, 2.73], [3.089, 6.559, 4.691], [0.477, 10.172, 9.051], [0.758, 7.96, 1.752], [9.08, 3.575, 1.657], [8.2, 7.409, 7.694], [9.669, 9.497, 7.336], [3.756, 2.013, 5.868], [7.04, 10.321, 0.353], [5.822, 6.322, 5.023], [0.198, 10.6, 1.278], [3.267, 11.228, 10.018]], "Si": [[10.2, 0.331, 1.615], [7.091, 5.542, 4.387], [3.569, 0.949, 0.053], [1.31, 9.469, 1.642], [4.342, 6.199, 5.656], [3.992, 5.332, 1.176], [3.119, 3.468, 6.13], [10.508, 4.237, 2.044], [1.839, 3.081, 1.172], [4.004, 7.149, 8.486], [8.911, 2.706, 0.278], [1.083, 3.074, 4.041], [3.957, 0.423, 5.646], [10.711, 0.779, 4.5], [8.9, 1.326, 6.789], [1.598, 9.935, 4.662], [4.954, 0.729, 2.739], [6.395, 10.871, 7.457], [8.294, 8.043, 3.589], [7.53, 10.012, 10.094], [8.386, 8.695, 6.722], [5.904, 3.047, 11.014], [8.367, 7.258, 9.312], [7.399, 10.364, 1.923], [5.377, 3.843, 2.706], [10.99, 7.114, 2.671], [8.408, 4.451, 6.869], [10.195, 10.511, 8.53], [1.574, 6.92, 5.179], [6.402, 5.254, 8.965]], "Ti": [[1.613, 5.13, 8.045], [10.011, 5.122, 9.498], [2.225, 9.772, 9.772]]}}, "run_times": ["melt and quench on the learned potential PET-MAD-S 1.6, 6 runs (99 atoms): 2,893 to 7,884 s each on 4 vCPUs (AMD EPYC, Intel Xeon).", "r²SCAN+rVV10 relaxation in VASP, 6 runs (99 atoms): 250 to 621 s each on 16 vCPUs (Intel Xeon).", "r²SCAN response to a field in VASP, 4 runs (99 atoms): 896 to 1,639 s each on 16 vCPUs (AMD EPYC, Intel Xeon).", "r²SCAN response to a field in VASP (again, by damped steps, as the Born charges had missed their sum rule), 2 runs (99 atoms): 1,004 to 1,491 s each on 16 vCPUs (Intel Xeon).", "r²SCAN+rVV10 force constants in VASP, 4 runs (99 atoms): 470 to 742 s each on 16 vCPUs (AMD EPYC, Intel Xeon).", "r²SCAN+rVV10 elastic constants in VASP, 6 runs (99 atoms): 766 to 1,420 s each on 16 vCPUs (AMD EPYC, Intel Xeon).", "HSE06 levels in VASP, 4 runs (99 atoms): 153 to 294 s each on 16 vCPUs (AMD EPYC, Intel Xeon).", "r²SCAN optical spectrum in VASP, 4 runs (99 atoms): 560 to 833 s each on 16 vCPUs (AMD EPYC, Intel Xeon)."]}